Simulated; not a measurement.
{"fragment": "CH3C(CH)CH2", "formula": "C4H6", "face": "RhAl(110)", "about": "Part of a network of reactions for the thermal atomic layer deposition of RhAl on itself. The slab was cut from the crystal at rev-vdW-DF2's lattice (a = 2.990 Å), and is 6.4 Å thick, with its lowest 50% of atoms held and Al and Rh outermost. In rev-vdW-DF2 it had the lowest surface energy of 8 endings of 5 low-index faces that aren't polar, each in its smallest cell, at chemical potentials midway between those of the film's equilibria with its two neighbouring solids. In rev-vdW-DF2's tests of this slab with Cl, CO and an adatom, a finer k-mesh than the energies' moved an energy of adsorption by up to 0.04 eV (2.3%), a wider cell (where the site was the same) by 0.009 eV (0.5%), and more held layers by 0.06 eV (3.7%), where the percentages are of those energies' mean size.", "method": "Plane-wave PAW DFT. rev-vdW-DF2 made the structures and vibrations, from starts that learned potentials proposed, and r²SCAN+rVV10, optB88-vdW and RPBE are single points on those structures. optB88-vdW is close kin to rev-vdW-DF2, so their agreement shows little, and RPBE has no dispersion, so it binds large fragments too weakly. A star marks what is adsorbed. Each fragment is alone in its cell on a clean face, where a film that grows is crowded and rough. Energies are electronic, with no zero-point energy unless they say so. The slab is Al32Rh32, with its lowest 32 atoms held, in a cell of 1.01 nm² by 25 Å, with a dipole correction. Its k-mesh is 2×2 shifted for structures and 3×3 for energies, which are extrapolated from a Gaussian smearing of 0.2 eV. Each energy had a search for lower electronic states. rev-vdW-DF2's also tested for a magnet, and the other methods have spin only where it found one. Free molecules and solids were relaxed in rev-vdW-DF2 too, in cells and meshes of their own, and each method has one cutoff for them and the slab. Atoms count as bonded within 1.22 times the sum of their covalent radii plus 0.1 Å, and hollows of different stacking aren't told apart. Wavenumbers are with the slab held still, so by the reduced mass the stretch of a bond to one of its atoms is too low, by up to about half where that atom is much the lighter.", "search": "The learned potential PET-MAD relaxed 112 starts, which were made by docking it at random sites. It then tried 64 changes to the lowest. Another learned potential relaxed 144 more starts. DFT relaxed 5 of the proposed structures.", "known_errors": ["Against 9 binding energies of H, O and small molecules on Ru, Rh and Ir, derived from measurements, the mean absolute error was 0.33 eV (29% of the mean size) in rev-vdW-DF2, 0.49 (43%) in r²SCAN+rVV10, 0.33 (29%) in optB88-vdW and 0.29 (25%) in RPBE. In rev-vdW-DF2, all of them were too strong. RPBE's error is mostly that of NH₃ and two alkanes, which it binds too weakly or not at all. In rev-vdW-DF2, 7 differences between them of over 0.2 eV (0.61 on average) were 25% off, and 100% had the right sign. So rev-vdW-DF2 missed our pass mark (0.2 eV and 25%, with differences under 50% off and 85% right in sign). Trends between faces are barely tested. No measured case had a halogen, a precursor or a large ligand, or was on Mo or a compound.", "A random 75 early fragments were searched again, about three times as hard and from another seed. In rev-vdW-DF2 that found a state over 0.1 eV lower (3% of a mean formation energy) in 6 of them, by at most 0.8 eV. The larger ones among them had had about 50 to 65 starts on PET-MAD, where later ones have 112."], "formation_energy_eV": {"reaction": "4 CH4(g) → CH3C(CH)CH2* + 5 H2(g)", "rev-vdW-DF2": 3.59, "r²SCAN+rVV10": 3.89, "optB88-vdW": 3.63, "RPBE": 4.96, "range": "1.37 eV, 34% of their mean size (0.30 eV without RPBE)", "signs": "agree"}, "in_rev-vdW-DF2": {"bonded": "C to 1 Al and 1 Rh (×2); C to 1 Al", "bonds_to_the_slab_Å": {"C1–Rh(s)": [2.11], "C1–Al(s)": [2.17], "C3–Al(s)": [2.42], "C4–Rh(s)": [2.28], "C4–Al(s)": [2.38]}, "own_bonds_Å": {"C1–C3": 1.39, "C3–C4": 1.48, "C3–C7": 1.51}, "bader_charge_e": -0.88, "bader_charges_e": {"C1": -0.52, "C3": -0.11, "C4": -0.35, "C7": 0.02}, "work_function_eV": {"clean": 5.05, "with_it": 4.39}, "d_band_centre_of_the_bonded_atoms_when_clean_eV": -1.61, "largest_move_of_a_slab_atom_Å": 0.1, "wavenumbers_cm-1": "81 112 155 173 220 290 328 419 509 563 613 798 841 956 988 1026 1058 1103 1245 1344 1384 1398 1422 1446 2793 2922 2935 2973 3008 3022", "poses_and_their_eV_above_it_on_the_structures_mesh": [["C to 1 Al and 1 Rh (×2); C to 1 Al", 0.0], ["C to 1 Al and 1 Rh (×2); C to 1 Al", 0.04], ["C to 1 Al and 1 Rh; C to 1 Rh (×2)", 0.06], ["C to 1 Al and 1 Rh; C to 1 Rh (×2)", 0.09], ["C to 1 Al and 1 Rh; C to 1 Al; C to 1 Rh", 0.09]], "structure_Å": "C1 0.00 0.00 1.59; H2 -0.94 -0.27 2.09; C3 1.12 -0.55 2.20; C4 2.50 -0.18 1.81; H5 3.27 -0.69 2.39; H6 2.66 0.90 2.02; C7 0.99 -1.54 3.33; H8 -0.06 -1.83 3.50; H9 1.40 -1.12 4.26; H10 1.57 -2.45 3.10; Al(s) 0.64 -1.26 -0.06; Rh(s) -0.30 1.21 -0.11; Al(s) 2.33 1.26 -0.08; Rh(s) 3.25 -1.14 -0.11"}, "run_times": ["a search for a fragment's poses with the learned potential PET-MAD (74 atoms): 381 s on 16 vCPUs (Intel Xeon).", "relaxations with a learned potential, and not DFT (74 atoms): 15 s on one shared H100.", "rev-vdW-DF2 relaxation of a slab, 6 runs (64 to 74 atoms): 21 to 178 s each on 16 vCPUs (AMD EPYC, Intel Xeon).", "rev-vdW-DF2 single point on a slab, with a search for lower electronic states, 3 runs (64 to 74 atoms): 12 to 153 s each on 16 vCPUs (AMD EPYC).", "r²SCAN+rVV10 single point on a slab, with a search for lower electronic states, 2 runs (64 to 74 atoms): 72 to 222 s each on 16 vCPUs (AMD EPYC, Intel Xeon).", "optB88-vdW single point on a slab, with a search for lower electronic states, 2 runs (64 to 74 atoms): 21 to 125 s each on 16 vCPUs (AMD EPYC, Intel Xeon).", "RPBE single point on a slab, with a search for lower electronic states, 2 runs (64 to 74 atoms): 18 to 102 s each on 16 vCPUs (AMD EPYC, Intel Xeon).", "rev-vdW-DF2 force constants of an adsorbate by finite differences in the DFT code, 2 runs (74 atoms): 437 to 1,133 s each on 16 vCPUs (Intel Xeon)."]}